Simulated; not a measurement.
{"material": "amorphous Zr₇₇Al₂₃ oxide", "family": "amorphous high-κ oxides", "design": {"base": "Zr", "second": "Al", "second_percent": 23, "third": null, "third_percent": 0, "fourth": null, "fourth_percent": 0, "nitrogen": 0}, "nominal_atomic_percent": {"Al": 7.97, "O": 65.34, "Zr": 26.69}, "method": "One cell of this glass, which learned potentials quenched from the melt and DFT then relaxed. One cell's values scatter about the glass's. Springs kept the hot anions from pairing. So fast a quench leaves more disorder than a real glass has, and the composition may really crystallise or unmix. VASP then calculated the cells in r²SCAN+rVV10 at one k-point, without spin. A cell counts as relaxed if no force is over 0.15 eV/Å. A learned potential proposes how the ions follow a strain or a field, and directions in which it slides are pinned. That can leave one cell's modulus a fifth too high. The moduli are Voigt's averages, an upper bound. Neighbours are counted within 1.32 times the cation's usual distance to its three nearest anions, and their means are over the cations. The mean bond length averages each kind of bond's median. The formation energy is from the elements' crystals and molecules, whose runs had their own cutoff and k-meshes, with no correction. The electrons' responses are plain r²SCAN's. The spectrum is of independent electrons on a finer mesh, with the empty bands raised by HSE06's shift. Tauc's line is fitted where α is 30,000 to 200,000 per cm, and no gap is given where it ends well below the cells' lowest transitions. The index is at 633 nm, from ε∞ in a finite field, with that spectrum's dispersion.", "check_against_measurements": {"summary": "Against measurements on dense films and bulk glasses of oxides and oxynitrides, this method's mean error, and its root-mean-square error in a change, were: density 1% low and 5% (45 cases); Young's modulus 18% low and 21% (29 cases); index 1% high and 3% (34 cases); dielectric constant κ 3% low and 37% (76 cases); Tauc gap 13% low and 23% (31 cases, and 1 with no value). Over amorphous materials of all sorts, they were 1% high and 2% for 50 bond lengths, and 1% high and 13% for 53 coordination numbers. No formation energy or thermal conductivity was compared.", "properties": {"density": {"bar": "met", "least_change_taken_as_resolved": "12%"}, "Young's modulus": {"bar": "missed, with an error in a change of 21% (23% among films), against a bar of 11% and 64% for predicting no change", "least_change_taken_as_resolved": "26%"}, "refractive index": {"bar": "missed, with an error in a change of 4.1% among films, against a bar of 3.5% and 19% for predicting no change", "least_change_taken_as_resolved": "7%"}, "dielectric constant κ": {"bar": "missed, with an error in a change of 37% (45% among films), against a bar of 15% and 90% for predicting no change", "least_change_taken_as_resolved": "57%"}, "Tauc gap": {"bar": "missed, with an error in a change of 23%, against a bar of 9% and 39% for predicting no change", "least_change_taken_as_resolved": "26%"}, "mean bond length": {"bar": "missed, with an error in a change of 2.7% among films, against a bar of 2% and 22% for predicting no change", "least_change_taken_as_resolved": "4%"}, "mean coordination number": {"bar": "missed, with an error in a change of 13% (15% among films), against a bar of 10% and 69% for predicting no change", "least_change_taken_as_resolved": "17%"}}}, "known_limit": "In the comparison with measurements, five of nine films with much La or Zr had a calculated κ of 1.6 to 1.8 times the measured one, though two of LaLuO₃ had a third too little. So a rise in κ that comes from adding either may not be real.", "atoms_in_the_cell": {"Al": 8, "O": 66, "Zr": 27}, "density_g_per_cm3": 5.001, "youngs_modulus_gpa": 150.153, "mean_coordination": 5.943, "mean_bond_length_angstrom": 2.069, "formation_energy_ev_per_atom": -3.577, "static_dielectric_constant": 19.043, "refractive_index": 2.085, "tauc_gap_ev": 5.327, "bulk_modulus_gpa": 133.583, "shear_modulus_gpa": 57.194, "electronic_dielectric_constant": 4.212, "hse06_gap_between_levels_at_gamma_ev": 5.025, "failures": [], "structure_from_the_learned_potential": {"cubic_cell_side_angstrom": 10.747, "positions_angstrom": {"Al": [[6.455, 5.269, 4.33], [5.549, 10.533, 4.456], [3.978, 5.977, 5.655], [5.888, 2.581, 7.915], [8.176, 4.708, 9.12], [3.341, 4.509, 10.68], [8.345, 6.492, 6.419], [10.027, 7.907, 1.204]], "O": [[2.819, 7.803, 2.039], [6.117, 0.131, 2.802], [7.983, 8.565, 3.339], [4.887, 6.648, 7.052], [4.088, 2.955, 0.457], [9.971, 1.643, 6.501], [8.014, 8.157, 6.944], [2.85, 2.587, 3.234], [0.103, 4.559, 1.591], [6.667, 10.247, 5.767], [0.829, 5.149, 7.474], [4.312, 2.809, 7.214], [7.92, 4.278, 4.232], [2.027, 2.211, 6.092], [2.064, 9.83, 5.308], [2.116, 7.553, 8.564], [4.404, 0.131, 0.492], [4.818, 8.966, 4.694], [9.822, 5.166, 9.774], [1.052, 7.375, 3.937], [4.376, 9.576, 7.274], [2.786, 4.703, 6.034], [6.106, 8.471, 8.483], [7.239, 1.889, 0.536], [0.948, 2.152, 1.207], [4.284, 8.118, 10.215], [10.536, 3.914, 4.935], [0.87, 10.328, 7.515], [2.992, 5.374, 1.424], [5.825, 2.768, 2.457], [9.29, 2.867, 2.403], [8.63, 0.169, 2.001], [1.27, 2.29, 8.964], [4.109, 6.607, 3.955], [6.96, 9.968, 10.352], [5.129, 5.473, 0.196], [8.413, 4.876, 7.184], [9.991, 0.941, 10.41], [8.561, 10.421, 8.316], [6.504, 3.73, 9.144], [1.19, 10.149, 0.433], [7.257, 6.366, 9.154], [9.827, 6.7, 5.484], [3.768, 4.917, 8.928], [10.582, 9.146, 2.358], [3.161, 10.304, 2.65], [8.036, 1.612, 4.726], [7.465, 2.097, 7.196], [2.619, 7.314, 5.884], [1.655, 4.909, 3.696], [5.081, 4.507, 5.076], [7.876, 4.603, 0.595], [0.397, 1.147, 3.627], [4.637, 1.248, 4.519], [8.544, 8.243, 0.446], [9.749, 6.663, 2.478], [5.867, 1.102, 8.876], [6.907, 6.611, 5.36], [9.874, 9.963, 5.275], [0.666, 7.199, 0.419], [6.485, 5.658, 2.621], [5.457, 8.351, 1.764], [1.632, 4.509, 9.981], [2.87, 10.226, 9.265], [9.952, 7.796, 8.746], [9.016, 2.991, 9.266]], "Zr": [[3.069, 9.38, 0.73], [2.939, 8.523, 4.013], [7.968, 1.273, 9.512], [2.485, 8.971, 7.289], [1.337, 6.239, 2.169], [10.708, 3.335, 10.439], [1.003, 0.356, 9.327], [9.752, 8.314, 4.103], [5.175, 6.576, 9.13], [10.611, 0.405, 1.698], [2.365, 3.802, 7.905], [8.723, 4.888, 2.3], [4.732, 6.551, 1.992], [8.104, 8.446, 9.13], [5.027, 10.088, 9.269], [0.804, 3.133, 3.054], [7.616, 1.757, 2.773], [5.995, 8.315, 6.385], [0.818, 0.675, 5.601], [3.758, 2.893, 5.169], [6.084, 3.564, 0.478], [4.202, 1.395, 2.19], [7.152, 9.366, 1.66], [8.823, 3.259, 5.866], [0.936, 5.708, 5.434], [0.554, 6.453, 9.177], [8.443, 0.194, 6.352]]}}, "structure_relaxed_by_dft": {"cubic_cell_side_angstrom": 10.743, "positions_angstrom": {"Al": [[6.45, 5.266, 4.323], [5.542, 10.532, 4.455], [3.971, 5.972, 5.655], [5.884, 2.582, 7.914], [8.175, 4.706, 9.13], [3.345, 4.516, 10.67], [8.341, 6.485, 6.419], [10.022, 7.907, 1.199]], "O": [[2.818, 7.799, 2.04], [6.11, 0.135, 2.803], [7.978, 8.556, 3.328], [4.881, 6.654, 7.042], [4.08, 2.957, 0.451], [9.966, 1.634, 6.496], [8.019, 8.158, 6.936], [2.851, 2.594, 3.233], [0.107, 4.56, 1.59], [6.668, 10.245, 5.758], [0.833, 5.151, 7.472], [4.308, 2.814, 7.215], [7.919, 4.278, 4.23], [2.025, 2.214, 6.097], [2.08, 9.833, 5.311], [2.143, 7.527, 8.567], [4.395, 0.138, 0.481], [4.815, 8.966, 4.697], [9.827, 5.17, 9.777], [1.046, 7.381, 3.939], [4.377, 9.577, 7.275], [2.783, 4.697, 6.025], [6.108, 8.47, 8.477], [7.235, 1.888, 0.548], [0.955, 2.151, 1.208], [4.281, 8.109, 10.222], [10.533, 3.911, 4.932], [0.867, 10.319, 7.508], [2.996, 5.37, 1.424], [5.821, 2.776, 2.455], [9.289, 2.865, 2.396], [8.623, 0.167, 2.016], [1.254, 2.29, 8.961], [4.118, 6.6, 3.955], [6.952, 9.973, 10.348], [5.125, 5.469, 0.19], [8.411, 4.875, 7.19], [9.981, 0.941, 10.419], [8.572, 10.424, 8.325], [6.509, 3.719, 9.148], [1.185, 10.146, 0.431], [7.257, 6.36, 9.149], [9.819, 6.689, 5.481], [3.782, 4.912, 8.916], [10.57, 9.141, 2.355], [3.155, 10.302, 2.647], [8.041, 1.611, 4.73], [7.467, 2.093, 7.208], [2.613, 7.303, 5.881], [1.66, 4.912, 3.693], [5.084, 4.502, 5.082], [7.878, 4.595, 0.588], [0.407, 1.144, 3.625], [4.629, 1.246, 4.513], [8.541, 8.246, 0.441], [9.754, 6.664, 2.472], [5.858, 1.107, 8.874], [6.907, 6.604, 5.357], [9.879, 9.956, 5.27], [0.667, 7.202, 0.417], [6.477, 5.641, 2.607], [5.451, 8.36, 1.781], [1.643, 4.512, 9.976], [2.856, 10.208, 9.255], [9.962, 7.807, 8.733], [9.018, 2.995, 9.275]], "Zr": [[3.063, 9.372, 0.722], [2.939, 8.522, 4.014], [7.96, 1.282, 9.51], [2.485, 8.966, 7.297], [1.34, 6.241, 2.168], [10.705, 3.338, 10.45], [0.983, 0.356, 9.321], [9.745, 8.305, 4.106], [5.171, 6.575, 9.115], [10.606, 0.401, 1.703], [2.364, 3.792, 7.906], [8.72, 4.889, 2.303], [4.73, 6.552, 1.984], [8.106, 8.454, 9.124], [5.019, 10.091, 9.267], [0.808, 3.138, 3.053], [7.607, 1.755, 2.775], [5.996, 8.316, 6.377], [0.822, 0.669, 5.593], [3.753, 2.896, 5.165], [6.072, 3.568, 0.493], [4.19, 1.389, 2.187], [7.143, 9.372, 1.645], [8.824, 3.252, 5.868], [0.938, 5.709, 5.432], [0.559, 6.456, 9.179], [8.447, 0.183, 6.351]]}}, "run_times": ["melt and quench on the learned potential PET-MAD-S 1.6 (with VASP's single points, to correct its pressure), 6 runs (98 to 101 atoms): 3,431 to 6,524 s each on 4 vCPUs (AMD EPYC, Intel Xeon).", "r²SCAN+rVV10 relaxation in VASP, 6 runs (98 to 101 atoms): 288 to 587 s each on 16 vCPUs (AMD EPYC, Intel Xeon).", "r²SCAN response to a field in VASP, 4 runs (101 atoms): 968 to 1,579 s each on 16 vCPUs (AMD EPYC, Intel Xeon).", "r²SCAN+rVV10 force constants in VASP, 4 runs (101 atoms): 435 to 635 s each on 16 vCPUs (AMD EPYC).", "r²SCAN+rVV10 elastic constants in VASP, 6 runs (98 to 101 atoms): 744 to 1,074 s each on 16 vCPUs (AMD EPYC, Intel Xeon).", "HSE06 levels in VASP, 4 runs (101 atoms): 163 to 270 s each on 16 vCPUs (AMD EPYC, Intel Xeon).", "r²SCAN optical spectrum in VASP, 4 runs (101 atoms): 669 to 889 s each on 16 vCPUs (AMD EPYC, Intel Xeon)."]}